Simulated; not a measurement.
{"formula": "Ba2ZnSbN", "space_group": "P2_1/m", "property": "Mössbauer parameters", "of": {"nucleus": "121Sb"}, "method": {"name": "r²SCAN+rVV10", "program": "dft", "known_error": "In our tests its isomer shifts missed 16 measured ones by 0.5 mm/s on average, and its quadrupole couplings missed 83 measured ones of various elements, three of them Sb's, by 10% in the median."}, "notes": ["The parameters are for atoms at rest. Velocities are for the γ ray of 37.13 keV. The coupling is eQVzz, for the ground level's tabulated quadrupole moment Q of −543 mb (Stone, IAEA, INDC(NDS)-0833, 2021).", "The isomer shift is against InSb, from the density at the nucleus by a straight line that is fitted to the measured shifts of 16 sites. In our tests that line put InSb itself at +0.47 mm/s, and not at zero. How well it ranks similar crystals hasn't been tested.", "Spin–orbit coupling is left out, which can move the gradients at and beside Sb. In our tests it moved some heavy elements' by next to nothing, and Bi's in Bi₂Se₃ by over half.", "Where the asymmetry is near 1, the signs and Vzz's axis say little.", "The remaining notes are on the crystal's structure and ground state.", "Without spin–orbit coupling, a narrow gap in r²SCAN+rVV10 of a compound of Sb, Te, Hg or Tl can be too wide as well as too narrow."], "structure": {"cell": {"a": 7.335, "b": 4.35, "c": 9.362, "beta": 108.84}, "sites": [["Ba", "2e", 0.1893, 0.25, 0.3709], ["Ba", "2e", 0.201, 0.25, 0.9654], ["Zn", "2e", 0.5541, 0.25, 0.7582], ["Sb", "2e", 0.6644, 0.25, 0.3005], ["N", "2e", 0.8281, 0.25, 0.831]], "relaxed_in": "r²SCAN+rVV10", "starting_structure": "a calculated one from the Alexandria database"}, "values": {"sites": {"Sb": {"isomer_shift_mm_per_s": 1.2, "quadrupole_coupling_mm_per_s": -3.68, "Vzz_1e21_V_per_m2": 8.4, "asymmetry": 0.88, "Vzz_axis": "along b"}}}, "ground_state": {"method": "r²SCAN+rVV10", "program": "dft", "energy_above_hull_meV_per_atom": 0, "magnetic_order": "none"}, "notes_on_the_results": {"notes": ["By Löwdin's projections, Sb's valence shell holds 1.60 s and 4.19 p electrons, of which the p orbital along the axis of Vzz holds 1.37 electrons, and the two across it 1.41 each on average. These counts move charge from anions to cations, so they compare only between sites with like neighbours, and to about 0.03 electron. In our tests an imbalance of under 0.2 electron followed the gradient poorly. In a few test crystals an s electron was worth about −19 mm/s of shift, and a p electron +1."]}, "run_times": {"this_property": ["r²SCAN+rVV10 single point with electric field gradients (10 atoms, 140 k-points): 8 s on 16 vCPUs (AMD EPYC).", "r²SCAN+rVV10 single point (10 atoms, 140 k-points): 12 s on 16 vCPUs (AMD EPYC).", "Together these used 5.3 vCPU-minutes."]}}